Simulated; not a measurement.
{"formula": "ZnAl2Se2S2", "space_group": "C2", "property": "effective masses", "method": {"name": "r²SCAN without spin–orbit coupling or phonons, as the bare bands' conductivity masses, averaged over each edge's carriers at 300 K", "program": "The DFT code and BoltzTraP2 26.3.1", "known_error": "In our tests against HSE06 with spin–orbit coupling, r²SCAN's mean masses were 8% off for the electrons of 12 semiconductors and 13% off for the holes of nine, which were mostly too light."}, "notes": ["A carrier's mass is the harmonic mean over directions.", "The distance to the next band is the least at one k-point, among the states within 0.1 eV of the edge.", "Coordinates of k are in the reciprocal axes of the conventional cell.", "The remaining notes are on the crystal's structure and ground state.", "The gap in r²SCAN is typically 20 to 30% too narrow, by our tests."], "caution": "The crystal's structure or ground state is in some doubt; see the notes after the results.", "values": {"electron_mass_mₑ": 0.31, "electron_masses_by_direction_mₑ": {"at 2° from a": 0.21, "at 2° from the normal to the ab plane": 0.38, "along b": 0.45}, "electron_density_of_states_mass_mₑ": 0.32, "effective_density_of_conduction_states_at_300_K_per_cm3": 4.5e+18, "conduction_bottom_at": "Γ", "distance_to_the_next_conduction_band_eV": 0.22, "hole_mass_mₑ": 1.1, "hole_masses_by_direction_mₑ": {"along a": 0.44, "along b": 3.9, "normal to the ab plane": 8.6}, "hole_density_of_states_mass_mₑ": 2.4, "effective_density_of_valence_states_at_300_K_per_cm3": 9.1e+19, "valence_top_at": "zone-boundary point k = (0, 0, 0.5)", "distance_to_the_next_valence_band_eV": 0.32}, "structure": {"cell": {"a": 7.628, "b": 10.602, "c": 5.439, "beta": 134.18}, "sites": [["Zn", "2a", 0, 0, 0], ["Al", "2a", 0, 0.4998, 0], ["Al", "2b", 0, 0.7402, 0.5], ["Se", "4c", 0.2345, 0.3641, 0.4903], ["S", "4c", 0.2372, 0.624, 0.9884]], "relaxed_in": "r²SCAN", "starting_structure": "a calculated one from the Materials Project"}, "ground_state": {"method": "r²SCAN", "program": "dft", "energy_above_hull_meV_per_atom": 9, "magnetic_order": "none"}, "notes_on_the_results": {"notes": ["The remaining notes are on the crystal's structure and ground state.", "Learned potentials relaxed some other structures of this formula and put them higher, and DFT didn't calculate them, so one may still be lower."]}, "run_times": {"this_property": ["r²SCAN single point with band energies (7 atoms, 75 k-points, bands at 103 k-points): 24 s on 4 vCPUs (AMD EPYC).", "r²SCAN single point with band energies, 4 runs (7 atoms, 75 k-points): from 8 s (bands at 320 k-points) to 16 s (bands at 267 k-points) on 16 vCPUs (AMD EPYC), summing to 50 s.", "BoltzTraP2, band interpolation and Boltzmann transport (7 atoms, 5 bands, 622 irreducible k-points): 11 s on 4 vCPUs (AMD EPYC).", "Together these used 16 vCPU-minutes."]}}